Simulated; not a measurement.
{"formula": "KLiCe2Se4", "space_group": "Cmcm", "property": "electric field gradients and quadrupole couplings", "method": {"name": "r²SCAN+rVV10", "program": "dft", "known_error": "In our tests on 74 crystals, none a known magnet or with a U, 83 quadrupole couplings lay typically 10% from the measured ones, but small ones can be far off, and in four salts with nearly degenerate d orbitals Fe's Mössbauer splittings were mostly 1.6 to 3 times too large."}, "notes": ["The gradients are for atoms at rest. Vzz is the tensor's principal value of largest size. A coupling is the size of eQVzz/h, for the isotope's tabulated quadrupole moment Q (Stone, IAEA, INDC(NDS)-0833, 2021). A site's number counts its element's sites in the structure's order.", "Spin–orbit coupling is left out, which can move the gradients at and beside Ce. In our tests it moved some heavy elements' by next to nothing, and Bi's in Bi₂Se₃ by over half.", "The gradients are those of the magnetic state, whose order, uneven filling of the orbitals or slight distortion can give a site a gradient or an asymmetry that the structure's symmetry forbids. Where it makes a site's atoms differ, the largest is given. An NQR line leaves out the hyperfine field of that order, which would split it.", "The remaining notes are on the crystal's structure and ground state.", "r²SCAN leaves the 4f electron of trivalent Ce at the Fermi level, which can make an insulator a metal. A partly filled 4f shell has several states in r²SCAN, and a calculation can end in one that is up to 0.1 eV per atom above the lowest.", "Beside the open 4f shell of trivalent Ce, Eu or Yb, the gap in r²SCAN+rVV10 usually opens at the 4f levels, and was 4 to 8 times too narrow in our tests on five oxides.", "r²SCAN+rVV10 can choose the wrong magnetic order, or give one to a crystal that really has none."], "caution": "Some of these results are doubtful; see the notes after them.", "values": {"sites": {"K": {"Vzz_1e21_V_per_m2": 0.74, "asymmetry": 0.01, "isotope": "39K", "quadrupole_coupling_size_MHz": 1.07, "highest_NQR_line_MHz": 0.536}, "Li": {"Vzz_1e21_V_per_m2": -0.054, "asymmetry": 0.51, "Vzz_axis": "along a", "isotope": "7Li", "quadrupole_coupling_size_MHz": 0.053, "highest_NQR_line_MHz": 0.027}, "Ce": {"Vzz_1e21_V_per_m2": null}, "Se1": {"Vzz_1e21_V_per_m2": 2.36, "asymmetry": 0.37}, "Se2": {"Vzz_1e21_V_per_m2": -1.61, "asymmetry": 0.91}, "Se3": {"Vzz_1e21_V_per_m2": -1.01, "asymmetry": 0.94}}}, "structure": {"cell": {"a": 4.328, "b": 14.267, "c": 14.815}, "sites": [["K", "4c", 0, 0.1088, 0.25], ["Li", "4c", 0, 0.8387, 0.25], ["Ce", "8f", 0, 0.3661, 0.0615], ["Se", "4a", 0, 0, 0], ["Se", "4c", 0, 0.4316, 0.25], ["Se", "8f", 0, 0.2648, 0.6128]], "relaxed_in": "r²SCAN+rVV10", "starting_structure": "a calculated one from the Alexandria database"}, "ground_state": {"method": "r²SCAN+rVV10", "program": "dft", "energy_above_hull_meV_per_atom": 8, "magnetic_order": "antiferromagnetic"}, "notes_on_the_results": {"notes": ["In 10²¹ V/m², Vzz comes out as +2.4 (asymmetry 0.77) at Ce. That isn't given as a value, since the f shell may be partly filled, and this calculation can't be relied on for which of its orbitals are filled.", "Where the asymmetry is near 1, Vzz's sign and axis say little."]}, "run_times": {"this_property": ["r²SCAN+rVV10 single point with electric field gradients (16 atoms, 192 k-points, spin-polarised): 3.9 min on 16 vCPUs (Intel Xeon)."]}}